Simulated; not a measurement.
{"formula": "Y3Ge4", "space_group": "Cmcm", "property": "lattice thermal conductivity", "of": {"temperature_K": 300}, "method": {"name": "harmonic phonons by finite displacements in r²SCAN", "program": "Our DFT code for the forces and phonopy 4.13 for the interpolation, with our own scripts for the force constants and sums", "known_error": "In our tests of r²SCAN, 11 of 136 crystals with a measured structure had an imaginary mode, and in 7 crystals whose lowest mode was at 20i to 73i cm⁻¹, VASP's lay within 9 cm⁻¹ of it."}, "notes": ["The electrons are smeared by 0.15 eV, which weakens any anomaly that comes from the Fermi surface.", "In a metal an imaginary mode can depend on the functional: in our test on a compound without moments, one of about 70i cm⁻¹ in r²SCAN was a real 75 in PBEsol.", "The k-points can move a metal's low modes far: in our tests a denser mesh raised one by half in one metal, and made a large imaginary one real in another.", "Wavevectors q are in the reciprocal axes of the conventional cell."], "caution": "Some of these results are doubtful; see the notes after them.", "structure": {"cell": {"a": 4.076, "b": 10.673, "c": 14.266}, "sites": [["Y", "4c", 0, 0.0459, 0.25], ["Y", "8f", 0, 0.3308, 0.0966], ["Ge", "4a", 0, 0, 0], ["Ge", "4c", 0, 0.7729, 0.25], ["Ge", "8f", 0, 0.3797, 0.6091]], "relaxed_in": "r²SCAN", "starting_structure": "a calculated one from the Materials Project"}, "values": {"conductivity_W_per_m_K": null}, "ground_state": {"method": "r²SCAN", "program": "our DFT code", "energy_above_hull_meV_per_atom": 1, "magnetic_order": "none"}, "notes_on_the_results": {"notes": ["No conductivity was calculated, since the Boltzmann equation needs every phonon to be real.", "The imaginary modes weren't calculated again with more k-points, although too few can make one where the bands are steep.", "There are imaginary modes at 2 of the 6 wavevectors that were calculated. The lowest calculated mode is 47i cm⁻¹ at q = (1/2, 1/2, 0). It has 100% of its kinetic energy on Ge. Ge moves furthest. So the crystal, as calculated, would distort at 0 K, unless zero-point motion prevents it. Heat can make such a structure stable, which harmonic phonons can't show."]}, "run_times": {"this_property": ["Our DFT code, r²SCAN single point (14 atoms, 192 k-points): 33 s on 4 vCPUs (AMD EPYC).", "Our DFT code, r²SCAN single point, 62 runs: from 15 s (14 atoms, 192 k-points) to 2.8 min (28 atoms, 96 k-points) on 16 vCPUs, summing to 60 min.", "phonopy, phonon spectrum and thermal properties from given force constants (14 atoms): 2 s on 4 vCPUs (AMD EPYC).", "phonopy, phonon density of states from given force constants (14 atoms): 2 s on 4 vCPUs (AMD EPYC).", "Together these used 16 vCPU-hours."]}}